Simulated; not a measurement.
{"formula": "MoS2", "space_group": "P6_3/mmc", "property": "a dopant's or impurity's charge states, levels and formation energy", "of": {"defect": "B on Mo's site"}, "series": ["Guests on Mo's site in MoS2 (P6_3/mmc)", "B on Mo's site in different crystals"], "results": {"r²SCAN+rVV10": {"method": {"name": "r²SCAN+rVV10 supercell at one k-point, searched from several starting structures in PBEsol, corrected for its size, and set against HSE06's band edges, with the energies of the states that are stable or nearly so from a larger supercell of 114 atoms at four k-points", "program": "VASP 6.6.1 for the supercells and the alignment of the band edges, and our DFT code for the host's permittivities, gap in HSE06 and competing phases, with our own scripts for the search, the relaxations and the size correction", "known_error": "As it's run here, 23 levels of single acceptors were 0.20 eV from measured ones on average, or 48% of their mean depth, and mostly too deep. It gave no value for 1 more, which may be the harder ones. The tests of the method as it's run here weren't blind: the calculation, and our rules for which values count, were refined after results on those cases had been seen, though nothing was fitted to them. With earlier builds and no larger supercell, a blind test missed our pass mark on 15 acceptors, whose depths were 0.20 eV from measured ones on average (75% of the mean depth), and mostly too large. Formation energies were checked only for 8 interstitial 3d metals in Si, and were 0.43 eV (16%) from measured ones on average, and mostly too low.", "formation_energies": "They are VASP's, all shifted by under 0.01 eV, which is our DFT code's difference from it on single points at a charge of −1, each with its own elements. That is because VASP's PAW files here are lighter."}, "values": {"host_band_gap_in_HSE06_eV": 1.48, "stable_charges": [0, -1, -2, -3], "transition_levels": [{"charges": "0/-1", "above_valence_band_eV": 0.38, "below_conduction_band_eV": 1.1}, {"charges": "-1/-2", "above_valence_band_eV": 0.95, "below_conduction_band_eV": 0.53}, {"charges": "-2/-3", "above_valence_band_eV": 1.43, "below_conduction_band_eV": 0.05}], "formation_energy_with_fermi_level_at_valence_band_top_eV": {"+1": 3.81, "0": 3.74, "-1": 4.12, "-2": 5.07, "-3": 6.5}, "formation_energy_with_fermi_level_in_mid_gap_eV": 3.38, "growth_for_these_energies": {"favours_the_defect": "most", "chemical_potentials_from_elements_at_0_K_eV": {"B": -0.75, "Mo": -2.38}, "in_equilibrium_with": ["solid BS₂"]}, "unpaired_electrons": {"0": 1, "-1": null, "-2": 1, "-3": 0}, "capture_of_a_carrier": {"check_of_the_relaxation_energy": {"method": "r²SCAN+rVV10 in VASP, on its own structures, corrected for each cell's size", "in_the_first_supercell_at_one_k_point_eV": 0.03, "in_114_atoms_with_four_k_points_eV": 0.06}, "charge_before": 0, "captures": "electron", "zero_phonon_line_eV": 1.1, "relaxation_energy_eV": 0.03, "mean_phonon_energy_meV": null, "huang_rhys_factor": null, "classical_barrier_to_nonradiative_capture_eV": null, "emission_peak_if_radiative_eV": 1.07, "emission_width_at_300_K_eV": 0.09}}, "bader_charges": {"method": "Bader's partition of r²SCAN+rVV10's density in our DFT code, on VASP's structures and spins, in units of e. They are usually much smaller than formal charges.", "by_the_cell's_charge": {"0": {"guest": 1.59, "atom_that_it_replaces": 1.32, "nearest_neighbours": [{"element": "S", "count": 4, "mean_charge": -0.81, "in_the_perfect_crystal": -0.66}]}, "−1": {"guest": 1.61, "atom_that_it_replaces": 1.32, "nearest_neighbours": [{"element": "S", "count": 4, "mean_charge": -0.84, "in_the_perfect_crystal": -0.66}]}, "−2": {"guest": 1.59, "atom_that_it_replaces": 1.32, "nearest_neighbours": [{"element": "S", "count": 4, "mean_charge": -0.87, "in_the_perfect_crystal": -0.66}]}, "−3": {"guest": 1.57, "atom_that_it_replaces": 1.32, "nearest_neighbours": [{"element": "S", "count": 4, "mean_charge": -0.88, "in_the_perfect_crystal": -0.66}]}}}, "second_code": {"method": "Our DFT code repeated the stable states in r²SCAN+rVV10 as single points on VASP's structures and spins, with its own PAW files and its own energies of the elements. It then searched each for a lower electronic state, with the spin free and the atoms held. The structures, the band edges, any change in a larger supercell and any hydrogen-like estimate are taken from the first calculation, so those aren't checked.", "levels_above_valence_band": {"(0/−1)": {"VASP_eV": 0.38, "dft_eV": 0.37, "difference_as_percent_of_the_gap": -0.7}, "(−1/−2)": {"VASP_eV": 0.95, "dft_eV": 0.94, "difference_as_percent_of_the_gap": -0.9}, "(−2/−3)": {"VASP_eV": 1.43, "dft_eV": 1.4, "difference_as_percent_of_the_gap": -2.0}}, "formation_energy_from_the_elements_in_mid_gap": {"VASP_eV": 5.01, "dft_eV": 5.01, "difference_as_percent": 0.0}, "search_by_charge": {"0": "It found no state more than 0.05 eV lower.", "−1": "It found no state more than 0.05 eV lower.", "−2": "It found no state more than 0.05 eV lower.", "−3": "It found no state more than 0.05 eV lower."}}, "g0w0": {"method": "Our DFT code ran G₀W₀ from r²SCAN, without spin–orbit coupling, on the host's own cell, with a k-mesh of 5×5×2, and on the defect's closed shells, with the supercell's 54 sites and one k-point. A closed shell's quasiparticle gives the level with the atoms held, and our own code corrects that for the cell's size, taking its charge as a point. It also adds the change that treating the layers as dielectric slabs makes to r²SCAN+rVV10's level in that cell. VASP's energy of the relaxation that follows is added where an electron leaves, and subtracted where one arrives. A level that takes several electrons at once is the mean of its steps. These levels weren't converged in the cell's size or checked against measurements, and a d or f level can depend strongly on the functional from which G₀W₀ starts.", "host's_gap_eV": 1.41, "levels": {"(0/−1)": {"r²SCAN+rVV10's_level_as_percent_of_HSE06's_gap": 26, "doubt": "Our DFT code warned of this quasiparticle, or it mixes several of r²SCAN's orbitals.", "G₀W₀'s_level_above_its_valence_band_eV": 0.36, "as_percent_of_its_gap": 25, "steps": [{"from_charge": -1, "to_charge": 0, "G₀W₀'s_level_with_the_atoms_held_eV": 0.36, "r²SCAN+rVV10's_relaxation_energy_eV": 0.04, "change_in_a_larger_supercell_eV": -0.04}]}, "(−1/−2)": {"r²SCAN+rVV10's_level_as_percent_of_HSE06's_gap": 64, "G₀W₀'s_level_above_its_valence_band_eV": 0.92, "as_percent_of_its_gap": 65, "steps": [{"from_charge": -1, "to_charge": -2, "G₀W₀'s_level_with_the_atoms_held_eV": 1.06, "r²SCAN+rVV10's_relaxation_energy_eV": 0.08, "change_in_a_larger_supercell_eV": -0.06}]}}}}, "HSE06": {"method": {"name": "HSE06 supercell at one k-point, with the atoms relaxed from where r²SCAN+rVV10 left them after a search in PBEsol, and corrected for its size, with r²SCAN+rVV10's changes of energy in a larger supercell of 114 atoms at four k-points", "program": "Our DFT code, after the semilocal runs in VASP 6.6.1, with our own scripts for the search, the relaxations and the size correction", "known_error": "As it's run here, 22 levels of single acceptors were 0.12 eV from measured ones on average, or 29% of their mean depth. It gave no value for 2 more, which may be the harder ones. The tests of the method as it's run here weren't blind: the calculation, and our rules for which values count, were refined after results on those cases had been seen, though nothing was fitted to them."}, "values": {"host_band_gap_eV": 1.35, "stable_charges": [0, -1, -2, -3], "transition_levels": [{"charges": "0/-1", "above_valence_band_eV": 0.19, "below_conduction_band_eV": 1.15}, {"charges": "-1/-2", "above_valence_band_eV": 0.77, "below_conduction_band_eV": 0.58}, {"charges": "-2/-3", "above_valence_band_eV": 1.29, "below_conduction_band_eV": 0.05}], "capture_of_a_carrier": {"check_of_the_relaxation_energy": {"method": "r²SCAN+rVV10 in VASP, on its own structures, corrected for each cell's size", "in_the_first_supercell_at_one_k_point_eV": 0.03, "in_114_atoms_with_four_k_points_eV": 0.06}, "charge_before": 0, "captures": "electron", "zero_phonon_line_eV": 1.15, "relaxation_energy_eV": 0.06, "mean_phonon_energy_meV": null, "huang_rhys_factor": null, "classical_barrier_to_nonradiative_capture_eV": null, "emission_peak_if_radiative_eV": 1.1, "emission_width_at_300_K_eV": 0.13}}}, "DD-RSH-CAM": {"method": {"name": "DD-RSH-CAM supercell at one k-point, with the atoms relaxed from where r²SCAN+rVV10 left them after a search in PBEsol, and corrected for its size, with r²SCAN+rVV10's changes of energy in a larger supercell of 114 atoms at four k-points", "program": "Our DFT code, after the semilocal runs in VASP 6.6.1, with our own scripts for the search, the relaxations and the size correction", "known_error": "As it's run here, 20 levels of single acceptors were 0.53 eV from measured ones on average, or 122% of their mean depth, and mostly too deep. We count that as a miss. It gave no value for 4 more, which may be the harder ones. The tests of the method as it's run here weren't blind: the calculation, and our rules for which values count, were refined after results on those cases had been seen, though nothing was fitted to them."}, "values": {"host_band_gap_eV": 1.38, "stable_charges": [0, -1, -2, -3], "transition_levels": [{"charges": "0/-1", "above_valence_band_eV": 0.24, "below_conduction_band_eV": 1.14}, {"charges": "-1/-2", "above_valence_band_eV": 0.78, "below_conduction_band_eV": 0.6}, {"charges": "-2/-3", "above_valence_band_eV": 1.31, "below_conduction_band_eV": 0.07}], "capture_of_a_carrier": {"check_of_the_relaxation_energy": {"method": "r²SCAN+rVV10 in VASP, on its own structures, corrected for each cell's size", "in_the_first_supercell_at_one_k_point_eV": 0.03, "in_114_atoms_with_four_k_points_eV": 0.06}, "charge_before": 0, "captures": "electron", "zero_phonon_line_eV": 1.14, "relaxation_energy_eV": 0.05, "mean_phonon_energy_meV": null, "huang_rhys_factor": null, "classical_barrier_to_nonradiative_capture_eV": null, "emission_peak_if_radiative_eV": 1.08, "emission_width_at_300_K_eV": 0.12}}}}, "agreement": "The functionals r²SCAN+rVV10, HSE06 and DD-RSH-CAM agree that this defect can turn negative (an acceptor level), and that it is stable at a charge of 0, −1, −2 and −3. A level counts here however deep it is, and needn't dope the crystal. Of the levels that can be compared, (0/−1) differs most: r²SCAN+rVV10, HSE06 and DD-RSH-CAM put it 26%, 14% and 17% of the way up their gaps, and differ by 12% of the gap. These results aren't independent: the hybrids start from r²SCAN+rVV10's structures and spins, or from each other's, and try no other charge, and r²SCAN+rVV10 takes HSE06's band edges.", "formation_energy_from_the_elements_in_mid_gap": {"about": "The guest comes from its element at 0 K, and any atom that it replaces returns to its own, so no compound limits their chemical potentials. The Fermi level is in the middle of HSE06's gap, and each method has its own lowest charge there. The elements have r²SCAN's structures and magnetic orders in each method, but for weak moments and moves worth under 0.05 eV, and any change that r²SCAN found in a larger supercell is added in each. Unless it's noted otherwise, the r²SCAN and rev-vdW-DF2 values are VASP's, shifted by our DFT code's difference from it on single points in r²SCAN. The HSE06 value comes from the same code and supercells as its levels, with no dispersion forces. The rev-vdW-DF2 value comes from single points in VASP on r²SCAN's structures and spins, at each charge within 0.5 eV of the lowest in r²SCAN. HSE06's and rev-vdW-DF2's formation energies haven't been checked against measurements. HSE06's value rests on elemental Mo, and a hybrid is poorly suited to a metal with partly filled d bands.", "r²SCAN+rVV10": {"program": "VASP, shifted towards our DFT code", "charge": -1, "energy_eV": 5.01}, "HSE06": {"program": "our DFT code", "charge": -1, "energy_eV": 5.14, "by_charge_with_fermi_level_at_valence_band_top_eV": {"0": 5.62, "−1": 5.81, "−2": 6.58, "−3": 7.87}}, "rev-vdW-DF2": {"program": "VASP, shifted towards our DFT code", "charge": -1, "energy_eV": 4.76}, "agreement": {"on_the_sign": "they agree", "spread_eV": 0.38, "spread_as_percent_of_the_mean_size": 8}}, "explaining_quantities": {"about": "These are for the first supercell, and the charges that came out stable, except those whose energy is only an estimate. Each functional relaxes from the last one's structure, and stops once it's predicted to gain under 8 meV more (16 in r²SCAN, after its first step), so distances may be a few hundredths of an Å off its own minimum, or still the last one's. One k-point can split bonds that should be equal, by as much as 6% for a soft centre in a narrow gap, and so a splitting of that size doesn't show a real distortion. A guest's move off its site may be false too. Orbitals are Kohn–Sham ones at the supercell's one k-point, which misses the band edges, and count from that functional's own valence-band top with no correction for the cell's charge, so they aren't transition levels. The nearest atoms needn't all be bonded.", "host_band_edges_on_r²SCAN+rVV10's_structure_with_the_mean_potentials_aligned": {"r²SCAN+rVV10": {"valence_band_top_eV": 0.0, "conduction_band_bottom_eV": 1.02}, "HSE06": {"valence_band_top_eV": -0.29, "conduction_band_bottom_eV": 1.19}}, "host_static_permittivity_in_r²SCAN_principal_values": [5.8, 14.8, 14.8], "r²SCAN+rVV10": {"moments_and_shares": "within VASP's atomic spheres", "nearest_atoms_of_the_replaced_atom_Å": {"S": [2.4, 2.4, 2.4, 2.4, 2.4, 2.41]}, "by_charge": {"0": {"no_atom_moved_in_this_functional": true, "nearest_atoms_Å": {"S": [1.9, 1.93, 1.94, 1.94], "Mo": [3.06, 3.07]}, "guest_off_its_site_Å": 0.9, "largest_move_of_a_host_atom_Å": 1.0, "the_cell's_moment_μB": 1, "moment_on_the_guest_μB": 0.0, "highest_filled_orbital": {"eV": -0.28, "percent_on_the_guest": 0}, "lowest_empty_orbital": {"eV": 0.06, "percent_on_the_guest": 0}}, "-1": {"is_settled": false, "no_atom_moved_in_this_functional": true, "nearest_atoms_Å": {"S": [1.9, 1.93, 1.93, 1.94], "Mo": [3.06, 3.07]}, "guest_off_its_site_Å": 0.89, "largest_move_of_a_host_atom_Å": 1.01, "the_cell's_moment_μB": 0, "highest_filled_orbital": {"eV": 0.22, "percent_on_the_guest": 0}, "lowest_empty_orbital": {"eV": 0.67, "percent_on_the_guest": 0}}, "-2": {"no_atom_moved_in_this_functional": true, "nearest_atoms_Å": {"S": [1.9, 1.93, 1.93, 1.95], "Mo": [3.04, 3.04]}, "guest_off_its_site_Å": 0.84, "largest_move_of_a_host_atom_Å": 0.91, "the_cell's_moment_μB": 1, "moment_on_the_guest_μB": 0.01, "highest_filled_orbital": {"eV": 0.69, "percent_on_the_guest": 1}, "lowest_empty_orbital": {"eV": 1.04, "percent_on_the_guest": 1}}, "-3": {"no_atom_moved_in_this_functional": true, "nearest_atoms_Å": {"S": [1.89, 1.94, 1.94, 1.96], "Mo": [3.01, 3.01]}, "guest_off_its_site_Å": 0.81, "largest_move_of_a_host_atom_Å": 0.82, "the_cell's_moment_μB": 0, "highest_filled_orbital": {"eV": 0.94, "percent_on_the_guest": 1}, "lowest_empty_orbital": {"eV": 1.12, "percent_on_the_guest": 0}}}}, "HSE06": {"moments_and_shares": "Hirshfeld's and Voronoi's, in our DFT code", "nearest_atoms_of_the_replaced_atom_Å": {"S": [2.39, 2.39, 2.39, 2.39, 2.39, 2.39]}, "by_charge": {"0": {"nearest_atoms_Å": {"S": [1.9, 1.92, 1.93, 1.93], "Mo": [3.06, 3.07]}, "guest_off_its_site_Å": 0.9, "largest_move_of_a_host_atom_Å": 1.0, "the_cell's_moment_μB": 1, "moment_on_the_guest_μB": 0.01, "highest_filled_orbital": {"eV": -0.41, "percent_on_the_guest": 1}, "lowest_empty_orbital": {"eV": 0.45, "percent_on_the_guest": 1}}, "-1": {"nearest_atoms_Å": {"S": [1.89, 1.92, 1.92, 1.92], "Mo": [3.06, 3.07]}, "guest_off_its_site_Å": 0.89, "largest_move_of_a_host_atom_Å": 1.01, "the_cell's_moment_μB": 0, "highest_filled_orbital": {"eV": 0.13, "percent_on_the_guest": 2}, "lowest_empty_orbital": {"eV": 1.08, "percent_on_the_guest": 1}}, "-2": {"nearest_atoms_Å": {"S": [1.89, 1.92, 1.93, 1.94], "Mo": [3.03, 3.03]}, "guest_off_its_site_Å": 0.84, "largest_move_of_a_host_atom_Å": 0.9, "the_cell's_moment_μB": 1, "moment_on_the_guest_μB": 0.01, "highest_filled_orbital": {"eV": 0.69, "percent_on_the_guest": 1}, "lowest_empty_orbital": {"eV": 1.51, "percent_on_the_guest": 0}}, "-3": {"nearest_atoms_Å": {"S": [1.88, 1.93, 1.93, 1.95], "Mo": [3.01, 3.01]}, "guest_off_its_site_Å": 0.8, "largest_move_of_a_host_atom_Å": 0.81, "the_cell's_moment_μB": 0, "highest_filled_orbital": {"eV": 1.1, "percent_on_the_guest": 1}, "lowest_empty_orbital": {"eV": 1.42, "percent_on_the_guest": 0}}}}, "DD-RSH-CAM": {"moments_and_shares": "Hirshfeld's and Voronoi's, in our DFT code", "nearest_atoms_of_the_replaced_atom_Å": {"S": [2.39, 2.39, 2.39, 2.39, 2.39, 2.39]}, "by_charge": {"0": {"nearest_atoms_Å": {"S": [1.9, 1.92, 1.93, 1.93], "Mo": [3.06, 3.07]}, "guest_off_its_site_Å": 0.9, "largest_move_of_a_host_atom_Å": 1.0, "the_cell's_moment_μB": 1, "moment_on_the_guest_μB": 0.01, "highest_filled_orbital": {"eV": -0.38, "percent_on_the_guest": 1}, "lowest_empty_orbital": {"eV": 0.49, "percent_on_the_guest": 1}}, "-1": {"nearest_atoms_Å": {"S": [1.89, 1.92, 1.93, 1.93], "Mo": [3.06, 3.07]}, "guest_off_its_site_Å": 0.89, "largest_move_of_a_host_atom_Å": 1.01, "the_cell's_moment_μB": 0, "highest_filled_orbital": {"eV": 0.16, "percent_on_the_guest": 2}, "lowest_empty_orbital": {"eV": 1.08, "percent_on_the_guest": 1}}, "-2": {"no_atom_moved_in_this_functional": true, "nearest_atoms_Å": {"S": [1.89, 1.92, 1.93, 1.93], "Mo": [3.04, 3.04]}, "guest_off_its_site_Å": 0.84, "largest_move_of_a_host_atom_Å": 0.91, "the_cell's_moment_μB": 1, "moment_on_the_guest_μB": 0.01, "highest_filled_orbital": {"eV": 0.66, "percent_on_the_guest": 1}, "lowest_empty_orbital": {"eV": 1.53, "percent_on_the_guest": 1}}, "-3": {"nearest_atoms_Å": {"S": [1.88, 1.93, 1.93, 1.95], "Mo": [3.01, 3.01]}, "guest_off_its_site_Å": 0.8, "largest_move_of_a_host_atom_Å": 0.81, "the_cell's_moment_μB": 0, "highest_filled_orbital": {"eV": 1.04, "percent_on_the_guest": 1}, "lowest_empty_orbital": {"eV": 1.45, "percent_on_the_guest": 0}}}}}, "structure": {"host": {"relaxed_in": "r²SCAN+rVV10", "relaxed_by": "our DFT code", "cell": {"a": 3.173, "c": 12.436}, "sites": [["Mo", "2c", "1/3", "2/3", 0.25], ["S", "4f", "1/3", "2/3", 0.6249]], "starting_structure": "a measured one from the Crystallography Open Database"}, "defect_in_r²SCAN+rVV10": {"supercell_vectors_Å": [[9.52, 0.0, 0.0], [4.76, 8.244, 0.0], [0.0, 0.0, 12.436]], "the_16_nearest_atoms_from_the_guest_by_charge_Å": {"0": [["S", -1.45, -0.84, 0.91], ["S", 1.67, -0.81, 0.55], ["S", 0.14, 1.85, 0.55], ["S", -0.73, -0.41, -1.75], ["Mo", -2.94, 0.17, -0.83], ["Mo", -1.33, -2.64, -0.83], ["S", 1.86, -0.88, -2.51], ["S", 0.17, 2.06, -2.51], ["Mo", 1.8, -2.68, -0.95], ["Mo", -1.42, 2.9, -0.95], ["Mo", 1.75, 2.88, -1.0], ["Mo", 3.37, 0.07, -1.0], ["S", 0.23, -3.6, 0.65], ["S", -3.0, 2.0, 0.65], ["S", 0.22, 0.13, 3.8], ["S", 3.3, 1.91, 0.54]], "-1, not settled": [["S", -1.44, -0.84, 0.91], ["S", 1.66, -0.82, 0.55], ["S", 0.12, 1.84, 0.56], ["S", -0.73, -0.42, -1.74], ["Mo", -2.94, 0.17, -0.82], ["Mo", -1.33, -2.64, -0.82], ["S", 0.14, 2.05, -2.49], ["S", 1.85, -0.9, -2.49], ["Mo", -1.46, 2.89, -0.93], ["Mo", 1.77, -2.72, -0.93], ["Mo", 1.72, 2.88, -0.99], ["Mo", 3.36, 0.04, -0.99], ["S", -3.03, 1.99, 0.66], ["S", 0.21, -3.63, 0.66], ["S", 0.21, 0.12, 3.81], ["S", 3.27, 1.89, 0.55]], "-2": [["S", -1.42, -0.82, 0.97], ["S", 1.67, -0.77, 0.58], ["S", 0.17, 1.84, 0.58], ["S", -0.76, -0.44, -1.74], ["Mo", -1.32, -2.63, -0.75], ["Mo", -2.94, 0.18, -0.75], ["S", 1.9, -0.86, -2.45], ["S", 0.2, 2.08, -2.45], ["Mo", 1.82, -2.68, -0.88], ["Mo", -1.41, 2.92, -0.88], ["Mo", 1.78, 2.91, -0.91], ["Mo", 3.42, 0.09, -0.91], ["S", 0.26, -3.58, 0.72], ["S", -2.97, 2.02, 0.72], ["S", 0.24, 0.14, 3.87], ["S", 3.33, 1.93, 0.64]], "-3": [["S", -1.39, -0.8, 1.01], ["S", 1.7, -0.73, 0.58], ["S", 0.22, 1.84, 0.58], ["S", -0.79, -0.45, -1.74], ["Mo", -1.31, -2.62, -0.69], ["Mo", -2.92, 0.18, -0.69], ["S", 1.95, -0.83, -2.43], ["S", 0.26, 2.11, -2.44], ["Mo", -1.35, 2.94, -0.85], ["Mo", 1.87, -2.65, -0.84], ["Mo", 1.84, 2.94, -0.86], ["Mo", 3.47, 0.13, -0.85], ["S", -2.91, 2.05, 0.76], ["S", 0.31, -3.54, 0.76], ["S", 0.29, 0.17, 3.92], ["S", 3.39, 1.96, 0.7]]}}}, "notes": {"on all the methods": ["Charges from +1 to −3 were calculated, in a supercell of 54 atoms whose images lie 9.5 Å apart. There, at one mean-value k-point, away from Γ, VASP relaxed 82 defect structures with PBEsol, and then, with r²SCAN+rVV10, the best at each charge that the defect held. A relaxation stops, often at its first step in the second functional, once it is predicted to gain under 4 meV more in the first or 8 meV in the second (16 after its first step), and that gain is counted. One that runs out of steps may have up to 50 meV left. The size correction (after Kumagai and Oba) uses a static permittivity of 5.8 to 14.8 by axis. That correction takes the crystal as uniform, and served for the search's comparisons of sites, structures and spins in PBEsol and r²SCAN+rVV10, and for relaxation energies. For the formation energies and levels it was then replaced, in each functional and supercell, by a like correction for a Gaussian charge in a stack of dielectric slabs, one for each layer, with 0.7 Å of vacuum between them and the same overall permittivities. That includes a dipole across the nearest gap between layers, whose size was matched to the far atoms' potentials. None of the tests against measurements used the slabs. Of the structures in PBEsol, 60 began from random distortions, at charges of +1, 0, −1, −2 and −3. Where PBEsol left other forms near the best there, the lowest few were relaxed in r²SCAN+rVV10 too. That stage found no clearly lower state that is counted.", "Only the nearest neighbours are listed, so longer bonds may be left out.", "Every value leaves out spin–orbit coupling, which in r²SCAN+rVV10 hardly changes the host's gap.", "The host was relaxed with its symmetry kept. On a coarser k-mesh that both codes took, VASP's gap with the supercell's PAW files differs from our DFT code's in HSE06 by +0.013 eV (+0.9%), and in DD-RSH-CAM by +0.011 eV (+0.7%).", "DD-RSH-CAM's share of exact exchange comes from the electronic permittivity in r²SCAN, and wasn't made self-consistent. Fitted to the screening in the random-phase approximation on r²SCAN's bands, its inverse range is 1.39 Å⁻¹.", "The search can still miss a lower structure. In 91 settled defects of a random sample, twelve further random starting structures at each charge that they held lowered the least energy at some Fermi level by over 0.1 eV in 11, in r²SCAN's first supercell. The median of those falls was 0.4 eV (17% of the gap), and the largest 1.9 eV. Counting unstable charges too, 27 of 424 states fell by over 0.1 eV. This record's values include no such further random structures.", "To scale any error here, 0.1 eV is 6.8% of this crystal's gap in HSE06. The tests and other runs of ours that the methods' notes cite mostly used earlier builds of the programs."], "on r²SCAN+rVV10": ["Aligned by the mean electrostatic potential, HSE06's valence-band top lies 0.29 eV below r²SCAN+rVV10's, and its conduction-band bottom 0.17 eV above r²SCAN+rVV10's, whose gap is 1.02 eV with the supercell's settings. Unless it is said below, a deep level stays put while those edges move, so its depth changes by that edge's shift.", "With r²SCAN+rVV10, VASP also relaxed the states that are stable or nearly so in a larger supercell, of 114 atoms whose images lie 13.8 Å apart, and corrected them likewise. That changed their energies by +0.10 eV at 0, +0.06 eV at −1, 0.00 eV at −2 and −0.10 eV at −3. In that cell they and the perfect crystal were last relaxed with four k-points in place of one, which by itself changed their energies by up to 0.02 eV. One more state was run in that cell, but at a charge of +1, a filled level lies too near an empty one there to be sure that it holds its electrons, so its energy is less sure. The results include those changes, while the structures and the relaxation that follows a capture are the first cell's. Any other charge takes the change of the nearest one that was repeated. Counting from the valence-band top, the first cell alone gave (0/−1) at 0.42 eV; (−1/−2) at 1.01 eV. A still larger cell might move (−2/−3) by up to as much again, either way.", "No positive state was found to be stable in the gap (though the crossing (+1/0) lies only 0.07 eV inside the valence band).", "At a charge of −1, it has 4 S at 1.90 to 1.94 Å, where Mo had 6 S at 2.40 Å (of which 2 S are now 3.23 Å away), and lies 0.9 Å off the site, and one S atom has moved 1.0 Å towards the defect's site. At a charge of 0, with one unpaired electron and 74% of the atoms' spin on four Mo, it has 4 S at 1.90 to 1.94 Å, where Mo had 6 S at 2.40 Å (of which 2 S are now 3.25 Å away), and lies 0.9 Å off the site, and one S atom has moved 1.0 Å towards the defect's site. At a charge of −2, with one unpaired electron and 64% of the atoms' spin on four Mo, it has 4 S at 1.90 to 1.95 Å, where Mo had 6 S at 2.40 Å (of which 2 S are now 3.22 Å away), and lies 0.8 Å off the site, and one S atom has moved 0.9 Å towards the defect's site. At a charge of −3, it has 4 S at 1.89 to 1.96 Å, where Mo had 6 S at 2.40 Å (of which 2 S are now 3.23 Å away), and lies 0.8 Å off the site, and one S atom has moved 0.8 Å towards the defect's site.", "At a charge of 0 the defect can capture an electron from the conduction-band bottom, which frees 1.10 eV. The atoms then move, by 0.7 amu^½ Å in mass-weighted distance, and give 0.03 eV to phonons, so the emission peaks at 1.07 eV. They relax too little within the cell for the phonons' energy to be told from noise, but by a classical estimate the band is 0.09 eV wide at half its height at 300 K. As it came, that energy is 35 meV, for a Huang–Rhys factor of 0.9, which is only for information. The two states' parabolas cross 9.1 eV up, which is the classical barrier to capture without light. Any error in HSE06's gap passes into these energies. With so little relaxation the barrier can't be told from noise either. In our tests of an earlier version of this method in GaN, emission peaks were 0.15 to 0.9 eV too low, or 4 to 26% of its gap.", "Each layer's mean position in its plane was held, since in a supercell one defect can make whole layers slide, as it couldn't in a large crystal. The spin isn't settled, since in the first supercell, with two unpaired electrons the charge of −1 lies only about 0.13 eV higher than with none. That near the conduction-band bottom, and at so high a charge, (−2/−3) may not lie in the gap at all, given the error of the correction for the cell's size.", "The level (−2/−3) lies inside r²SCAN's own conduction band, and would leave the gap if it moved with that edge to HSE06's.", "The chemical potentials rest on energies at 0 K in r²SCAN+rVV10, by our DFT code, of the elements, the host and any competing phases, each relaxed within its symmetry and searched for lower magnetic states in small cells. Those phases were picked from lists of known and predicted crystals by earlier calculations and learned potentials' estimates, so one may have been missed. Unmeasured cells that seem to be only the host with a little of the guest weren't counted.", "The formation energy depends only on the difference between the two chemical potentials, and other pairs may give the same."], "on HSE06": ["Our DFT code then relaxed the perfect cell and seven of the defect's structures in HSE06, on the same lattice but without dispersion forces. The perfect cell's atoms moved by up to 0.02 Å, which gained 0.14 eV, and the defect's structures were given the same moves beforehand. The valence-band top and the gap of 1.35 eV are HSE06's by our DFT code for the crystal's own cell, whose atoms were relaxed likewise, but on a k-mesh and with its symmetry kept. That narrowed the gap by 0.13 eV.", "At each structure's end our DFT code searched for a lower electronic state, with the net spin free. The atoms were held in that search, so it can miss a state that is lower only once they have moved. At a charge of +1 the state that counts is that search's, with opposed moments and no net spin, and lies 0.06 eV below the state with no net spin from which the search began, which is part of its gain on relaxing.", "With r²SCAN+rVV10, VASP also relaxed the states that are stable or nearly so in a larger supercell, of 114 atoms whose images lie 13.8 Å apart, and corrected them likewise. That changed their energies by +0.10 eV at 0, +0.06 eV at −1, 0.00 eV at −2 and −0.10 eV at −3. In that cell they and the perfect crystal were last relaxed with four k-points in place of one, which by itself changed their energies by up to 0.02 eV. One more state was run in that cell, but at a charge of +1, a filled level lies too near an empty one there to be sure that it holds its electrons, so its energy is less sure. HSE06 wasn't run in that cell, and its energies at those charges are given the same changes. A still larger cell might move a level by up to as much again, either way. Any other charge takes the change of the nearest one that was repeated.", "As the Fermi level rises through the gap, the defect's charge goes from 0 to −1, then −2, then −3. (0/−1) lies 0.19 eV above the valence-band top and 1.15 eV below the conduction-band bottom. (−1/−2) lies 0.77 eV above the valence-band top and 0.58 eV below the conduction-band bottom. (−2/−3) lies 1.29 eV above the valence-band top and 0.05 eV below the conduction-band bottom. No positive state was found to be stable in the gap (though the crossing (+1/0) lies only 0.22 eV inside the valence band).", "Counting from the valence-band top, the study from r²SCAN+rVV10's energies, in HSE06's gap of 1.48 eV on r²SCAN's structure, has (0/−1) at 0.38 eV; (−1/−2) at 0.95 eV; (−2/−3) at 1.43 eV.", "At a charge of −1, it has 4 S at 1.89 to 1.92 Å, where Mo had 6 S at 2.39 Å (of which 2 S are now 3.21 Å away), and lies 0.9 Å off the site, and one S atom has moved 1.0 Å towards the defect's site. At a charge of 0, with one unpaired electron and 57% of the atoms' spin on three Mo, it has 4 S at 1.90 to 1.93 Å, where Mo had 6 S at 2.39 Å (of which 2 S are now 3.24 Å away), and lies 0.9 Å off the site, and one S atom has moved 1.0 Å towards the defect's site. At a charge of −2, with one unpaired electron and 77% of the atoms' spin on five Mo and two S, it has 4 S at 1.89 to 1.94 Å, where Mo had 6 S at 2.39 Å (of which 2 S are now 3.21 Å away), and lies 0.8 Å off the site, and one S atom has moved 0.9 Å towards the defect's site. At a charge of −3, it has 4 S at 1.88 to 1.95 Å, where Mo had 6 S at 2.39 Å (of which 2 S are now 3.21 Å away), and lies 0.8 Å off the site, and one S atom has moved 0.8 Å towards the defect's site.", "The defect's own relaxation in HSE06 gained 0.06 eV at +1, 0.01 eV at 0, 0.01 eV at −1, 0.01 eV at −2 and 0.01 eV at −3.", "At a charge of 0 the defect can capture an electron from the conduction-band bottom, which frees 1.15 eV. The atoms then move, by 0.9 amu^½ Å in mass-weighted distance, and give 0.06 eV to phonons, so the emission peaks at 1.10 eV. They relax too little within the cell for the phonons' energy to be told from noise, but by a classical estimate the band is 0.13 eV wide at half its height at 300 K. As it came, that energy is 30 meV, for a Huang–Rhys factor of 1.9, which is only for information. The two states' parabolas cross 5.3 eV up, which is the classical barrier to capture without light. Any error in HSE06's gap passes into these energies. With so little relaxation the barrier can't be told from noise either. This hybrid's light, as it's calculated here, wasn't checked against measurement.", "Each layer's mean position in its plane was held, since in a supercell one defect can make whole layers slide, as it couldn't in a large crystal. That near the conduction-band bottom, and at so high a charge, (−2/−3) may not lie in the gap at all, given the error of the correction for the cell's size."], "on DD-RSH-CAM": ["Our DFT code then relaxed the perfect cell and seven of the defect's structures in DD-RSH-CAM, on the same lattice but without dispersion forces. The perfect cell's atoms moved by up to 0.02 Å, which gained 0.14 eV, and the defect's structures were given the same moves beforehand. The valence-band top and the gap of 1.38 eV are DD-RSH-CAM's by our DFT code for the crystal's own cell, whose atoms were relaxed likewise, but on a k-mesh and with its symmetry kept. That narrowed the gap by 0.11 eV. DD-RSH-CAM's share of exact exchange falls from 100% at short range to 8% at long range, which is the inverse of the crystal's electronic permittivity, and is half way between at 0.3 Å. Where a band edge is made of d levels whose shell isn't full, DD-RSH-CAM's gap can be far too wide: by 1 to 3 eV in the monoxides from MnO to NiO (Liu et al., 2020, J. Phys.: Condens. Matter 32, 015502). In our tests it is 0.7 eV too wide in TiO₂, whose shell is empty, and in LiCoO₂, whose cobalt has no moment, it is 6.5 eV where HSE06 gives 4.2.", "At each structure's end our DFT code searched for a lower electronic state, with the net spin free. The atoms were held in that search, so it can miss a state that is lower only once they have moved. At a charge of +1 the state that counts is that search's, with opposed moments and no net spin, and lies 0.04 eV below the state with no net spin from which the search began, which is part of its gain on relaxing.", "With r²SCAN+rVV10, VASP also relaxed the states that are stable or nearly so in a larger supercell, of 114 atoms whose images lie 13.8 Å apart, and corrected them likewise. That changed their energies by +0.10 eV at 0, +0.06 eV at −1, 0.00 eV at −2 and −0.10 eV at −3. In that cell they and the perfect crystal were last relaxed with four k-points in place of one, which by itself changed their energies by up to 0.02 eV. One more state was run in that cell, but at a charge of +1, a filled level lies too near an empty one there to be sure that it holds its electrons, so its energy is less sure. DD-RSH-CAM wasn't run in that cell, and its energies at those charges are given the same changes. A still larger cell might move a level by up to as much again, either way. Any other charge takes the change of the nearest one that was repeated.", "As the Fermi level rises through the gap, the defect's charge goes from 0 to −1, then −2, then −3. (0/−1) lies 0.24 eV above the valence-band top and 1.14 eV below the conduction-band bottom. (−1/−2) lies 0.78 eV above the valence-band top and 0.60 eV below the conduction-band bottom. (−2/−3) lies 1.31 eV above the valence-band top and 0.07 eV below the conduction-band bottom. No positive state was found to be stable in the gap (though the crossing (+1/0) lies only 0.20 eV inside the valence band).", "Counting from the valence-band top, the study from r²SCAN+rVV10's energies, in HSE06's gap of 1.5 eV, has (0/−1) at 0.38 eV; (−1/−2) at 0.95 eV; (−2/−3) at 1.43 eV. That puts (0/−1) 1.10 eV, (−1/−2) 0.53 eV and (−2/−3) 0.05 eV below HSE06's conduction-band bottom.", "At a charge of −1, it has 4 S at 1.89 to 1.93 Å, where Mo had 6 S at 2.39 Å (of which 2 S are now 3.21 Å away), and lies 0.9 Å off the site, and one S atom has moved 1.0 Å towards the defect's site. At a charge of 0, with one unpaired electron and 47% of the atoms' spin on two Mo, it has 4 S at 1.90 to 1.93 Å, where Mo had 6 S at 2.39 Å (of which 2 S are now 3.24 Å away), and lies 0.9 Å off the site, and one S atom has moved 1.0 Å towards the defect's site. At a charge of −2, with one unpaired electron and 84% of the atoms' spin on six Mo and two S, it has 4 S at 1.89 to 1.93 Å, where Mo had 6 S at 2.39 Å (of which 2 S are now 3.21 Å away), and lies 0.8 Å off the site, and one S atom has moved 0.9 Å towards the defect's site. At a charge of −3, it has 4 S at 1.88 to 1.95 Å, where Mo had 6 S at 2.39 Å (of which 2 S are now 3.21 Å away), and lies 0.8 Å off the site, and one S atom has moved 0.8 Å towards the defect's site.", "The defect's own relaxation in DD-RSH-CAM gained 0.04 eV at +1, 0.01 eV at 0, 0.01 eV at −1, 0.00 eV at −2 and 0.01 eV at −3.", "At a charge of 0 the defect can capture an electron from the conduction-band bottom, which frees 1.14 eV. The atoms then move, by 0.9 amu^½ Å in mass-weighted distance, and give 0.05 eV to phonons, so the emission peaks at 1.08 eV. They relax too little within the cell for the phonons' energy to be told from noise, but by a classical estimate the band is 0.12 eV wide at half its height at 300 K. As it came, that energy is 30 meV, for a Huang–Rhys factor of 1.7, which is only for information. The two states' parabolas cross 5.6 eV up, which is the classical barrier to capture without light. Any error in DD-RSH-CAM's gap passes into these energies. With so little relaxation the barrier can't be told from noise either. This hybrid's light, as it's calculated here, wasn't checked against measurement.", "Each layer's mean position in its plane was held, since in a supercell one defect can make whole layers slide, as it couldn't in a large crystal. That near the conduction-band bottom, and at so high a charge, (−2/−3) may not lie in the gap at all, given the error of the correction for the cell's size."]}, "run_times": ["HSE06 single point, with a search for lower states, in our DFT code, 2 runs (54 atoms): 8 to 11 s each on one H200.", "HSE06 relaxation, with a search for lower states, in our DFT code, 3 runs (54 atoms): 10 to 18 s each on one H200.", "HSE06 band edges of the host in our DFT code (6 atoms): 6 s on 16 vCPUs (AMD EPYC).", "HSE06 relaxation of the host's own cell in our DFT code (6 atoms): 13 s on 8 vCPUs (AMD EPYC).", "HSE06 band edges of the host in our DFT code (6 atoms): 16 s on 8 vCPUs (Intel Xeon).", "HSE06 relaxation, with a search for lower states, in our DFT code, 5 runs (54 atoms): 621 to 1,509 s each on 8 vCPUs (AMD EPYC, Intel Xeon).", "DD-RSH-CAM single point, with a search for lower states, in our DFT code, 2 runs (54 atoms): 10 to 21 s each on one H200.", "DD-RSH-CAM relaxation, with a search for lower states, in our DFT code, 2 runs (54 atoms): 12 to 34 s each on one H200.", "DD-RSH-CAM band edges of the host in our DFT code (6 atoms): 6 s on 16 vCPUs (AMD EPYC).", "DD-RSH-CAM relaxation of the host's own cell in our DFT code (6 atoms): 11 s on 8 vCPUs (AMD EPYC).", "DD-RSH-CAM band edges of the host in our DFT code (6 atoms): 17 s on 8 vCPUs (Intel Xeon).", "DD-RSH-CAM relaxation, with a search for lower states, in our DFT code, 6 runs (54 atoms): 803 to 2,421 s each on 8 vCPUs (AMD EPYC, Intel Xeon).", "HSE06 single point of a reference in our DFT code, 2 runs (1 to 12 atoms): 11 to 18 s each on 8 vCPUs (AMD EPYC).", "r²SCAN+rVV10 single point, with a search for lower states, in our DFT code, 5 runs (54 atoms): 56 to 202 s each on 8 vCPUs (AMD EPYC, Intel Xeon).", "r²SCAN+rVV10 single point of a reference in our DFT code, 2 runs (1 to 12 atoms): 3 to 4 s each on 8 vCPUs (AMD EPYC).", "G₀W₀ of the host in our DFT code (6 atoms): 5 s on 32 vCPUs (AMD EPYC).", "G₀W₀ of a doped supercell in our DFT code (54 atoms): 46 s on 16 vCPUs (AMD EPYC)."]}